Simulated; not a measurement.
{"formula": "MoCrNiRh", "space_group": "Pmmm", "property": "electric field gradients and quadrupole couplings", "method": {"name": "r²SCAN", "program": "our DFT code", "known_error": "In our tests on 74 crystals, none a known magnet or with a U, 83 quadrupole couplings lay typically 10% from the measured ones, but small ones can be far off, and in four salts with nearly degenerate d orbitals Fe's Mössbauer splittings were mostly 1.6 to 3 times too large."}, "notes": ["The gradients are for atoms at rest. Vzz is the tensor's principal value of largest size. A coupling is the size of eQVzz/h, for the isotope's tabulated quadrupole moment Q (Stone, IAEA, INDC(NDS)-0833, 2021).", "The gradient at Ni is less sure than the known error says. In our repeats of gradients over 0.3 × 10²¹ V/m² that passed our other checks, our DFT code's and VASP's sizes differed by over a quarter at 17 of 48 sites of Ni and 12 of 44 of Ir, against 4% of all others.", "The gradients are those of the magnetic state, whose order, uneven filling of the orbitals or slight distortion can give a site a gradient or an asymmetry that the structure's symmetry forbids. Where it makes a site's atoms differ, the largest is given. An NQR line leaves out the hyperfine field of that order, which would split it.", "The remaining notes are on the crystal's structure and ground state.", "r²SCAN puts the magnetic metals Cr, Fe and Co too low in energy beside many of their compounds, so one that has been made can seem unstable, most of all where that element is among its competing phases.", "r²SCAN can give a metal moments that are too large, or that the real one lacks, and can choose the wrong order."], "caution": "Some of these results are doubtful; see the notes after them.", "values": {"sites": {"Mo": {"Vzz_1e21_V_per_m2": -1.23, "asymmetry": 0.31, "isotope": "95Mo", "quadrupole_coupling_size_MHz": 0.653, "highest_NQR_line_MHz": 0.192}, "Cr": {"Vzz_1e21_V_per_m2": -1.35, "asymmetry": 0.57, "Vzz_axis": "along a", "isotope": "53Cr", "quadrupole_coupling_size_MHz": 4.91, "highest_NQR_line_MHz": 2.58}, "Ni": {"Vzz_1e21_V_per_m2": 0.65, "asymmetry": 0.59, "isotope": "61Ni", "quadrupole_coupling_size_MHz": 2.53, "highest_NQR_line_MHz": 1.34}, "Rh": {"Vzz_1e21_V_per_m2": 1.31, "asymmetry": 0.16}}}, "structure": {"cell": {"a": 3.694, "b": 3.697, "c": 3.821}, "sites": [["Mo", "1a", 0, 0, 0], ["Cr", "1f", 0.5, 0.5, 0], ["Ni", "1d", 0.5, 0, 0.5], ["Rh", "1g", 0, 0.5, 0.5]], "relaxed_in": "r²SCAN", "starting_structure": "a calculated one from the Alexandria database"}, "ground_state": {"method": "r²SCAN", "program": "our DFT code", "energy_above_hull_meV_per_atom": 97, "magnetic_order": "ferrimagnetic"}, "notes_on_the_results": {"notes": ["By Löwdin's projections, Cr's d orbitals hold 5.08 electrons, and dxy + dx²−y² − (dxz + dyz)/2 − dz² is −0.06, with z along the axis of Vzz. These counts move charge from anions to cations, so they compare only between sites with like neighbours, and to about 0.03 electron. A positive imbalance makes Vzz more positive, but uneven p orbitals, which aren't counted, often outweigh it.", "At Mo, Ni and Rh, a coarser mesh of k-points may change the gradient by up to a quarter, or by 0.04 × 10²¹ V/m² where it is small."]}, "run_times": {"this_property": ["Our DFT code, r²SCAN single point with electric field gradients, 2 runs (4 atoms, spin-polarised): 73 s (7,514 k-points) and 3.5 min (19,404 k-points) on 16 vCPUs (AMD EPYC).", "Our DFT code, r²SCAN single point (4 atoms, 4,056 k-points, spin-polarised): 59 s on 16 vCPUs (AMD EPYC).", "Together these used 91 vCPU-minutes."]}}